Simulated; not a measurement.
{"material": "BeAu on ZnO(10-10)", "family": "contacts to zinc oxide and gallium oxide", "design": {"semiconductor": "ZnO", "face": "(10-10)", "contact": "BeAu"}, "name": "BeAu on ZnO(10-10)", "semiconductor": "ZnO", "semiconductor_face": "(10-10)", "contact": "BeAu", "contact_structure": "relaxed from COD 1510595", "contact_space_group": "P2_13", "spin": "none, so any magnetic order is left out", "terminating_element": null, "segregated_element": null, "method": "Periodic cells of alternating semiconductor and contact, each with two interfaces and its own orientation of the contact, which takes the strain. The learned potential PET-MAD chose each cell's endings and arrangement. Our DFT code then relaxed all but the semiconductor's middle in r²SCAN (PAW, 480 eV). A barrier joins r²SCAN's Fermi level to the bulk's HSE06 band edges through the electrostatic potential in that middle, with spin–orbit coupling in the valence edge. It and the interface energy are means of the cell's two interfaces. The interface energy is against the bulk semiconductor and the strained contact, whose strain energy is the learned potential's, at the chemical potentials given, which are in the middle of any range that is left free, and against the pure element for any added atoms. That with no reservoir has each cell at the potentials that favour it least, of those that the two crystals allow. A relaxation has settled once its forces are under 0.12 eV/Å and the next step promises under 0.03 eV, or once they are under 0.35 eV/Å and two steps have gained under 0.03 eV.", "check_against_measurements": {"summary": "This method failed its comparison with measurements on such contacts. Against published electron barriers of 28 contacts on ZnO and β-Ga₂O₃, it was 0.57 eV off (root mean square), and 0.28 eV too low on average. The difference between two contacts was 0.75 eV off, which is worse than the 0.25 eV of predicting none, as it makes barriers vary with the metal far more than measured ones do. Compounds and interface energies are unchecked. That comparison came before the search was made to favour stoichiometric faces, and a rerun of most of its cases was still worse than predicting none. The calculated gaps of ZnO and β-Ga₂O₃ are only 2.50 and 4.19 eV, against a measured 3.35 (as quoted in Allen's thesis, University of Canterbury, 2008) and 4.88 (as quoted by Mock et al., Physical Review B 96, 245205, 2017), so hole barriers are probably too low. So these values are this method's, and aren't known to be a real contact's.", "properties": {}}, "notes": ["every interface is clean and at 0 K; the search lets the outer 3 to 4 Å of each crystal mix, which for a reactive metal can take up most or all of the contact, as that may be only 11 Å thick", "the search is short and can miss the lowest arrangement, and the barriers have no image lowering or band bending", "the k-mesh is shifted to leave out the zone's centre, so states at a band's very edge aren't sampled; a negative barrier means that the Fermi level lies in the band, and its size is rough", "VASP supplied the band edges' small steps from the k-mesh to the true extrema, and the spin–orbit shift", "in choosing the cells, any more or less O than a stoichiometric face has was priced at whichever end of the semiconductor's range of chemical potentials favours it least"], "caution": "Some of these results are doubtful; see the notes after them.", "electron_barrier_eV": -0.17, "hole_barrier_eV": 2.67, "hse06_band_gap_eV": 2.5, "interface_energy_J_per_m2": -0.45, "interface_energy_with_no_reservoir_J_per_m2": -0.25, "values_are": "means over the cells", "cells_without_a_result": 0, "barrier_standard_error_eV": 0.27, "barrier_standard_error_is": "from the 0.27 eV by which such a contact's cells usually scatter", "chemical_potentials_against_the_elements_eV": {"Zn": -1.64, "O": -1.64, "Be": -0.13, "Au": -0.13}, "cells": [{"contact_face": "(100)", "contact_strains_percent": [5.1, -2.3], "area_angstrom2": 67.7, "formula": "Au42Be43O66Zn65", "electron_barrier_eV": -0.17, "hole_barrier_eV": 2.67, "interface_energy_J_per_m2": -0.45, "k_mesh": [4, 4, 1], "largest_force_eV_per_angstrom": 0.05, "relaxation_settled": true, "thickest_mixed_layer_angstrom": 2.1, "contact_atoms": 85, "contact_atoms_over_3.6_angstrom_from_the_semiconductors": 58, "structure_from_the_learned_potential": {"lattice_angstrom": [[-6.478, 0.0, 0.0], [-3.239, -10.451, 0.0], [-3.275, -3.589, 40.029]], "species": ["Be", "Be", "Be", "Au", "Au", "Au", "Be", "Be", "Au", "Be", "Au", "Au", "Be", "Au", "Au", "Au", "Be", "Au", "Au", "Au", "Be", "O", "Be", "Be", "Be", "Be", "Zn", "Zn", "O", "Zn", "O", "Zn", "O", "O", "O", "O", "Zn", "Zn", "O", "O", "Zn", "Zn", "O", "Zn", "O", "Zn", "O", "Zn", "Zn", "O", "Zn", "O", "Zn", "O", "Zn", "O", "Zn", "O", "Zn", "O", "Zn", "O", "Zn", "O", "Zn", "O", "Zn", "O", "Zn", "O", "Zn", "O", "Zn", "O", "Zn", "O", "Zn", "O", "Zn", "O", "Zn", "O", "Zn", "O", "Zn", "O", "Zn", "O", "Zn", "O", "Zn", "O", "Zn", "O", "Zn", "O", "Zn", "O", "Zn", "O", "Zn", "O", "Zn", "O", "Zn", "O", "Zn", "O", "Zn", "O", "Zn", "O", "Zn", "O", "Zn", "Zn", "Zn", "Zn", "O", "O", "O", "O", "Zn", "Zn", "Zn", "Zn", "O", "O", "O", "O", "O", "Zn", "O", "O", "Zn", "Zn", "Zn", "O", "Zn", "Zn", "O", "Zn", "O", "O", "Zn", "O", "Be", "O", "O", "O", "Zn", "Be", "Zn", "O", "Zn", "O", "Be", "Zn", "Be", "Zn", "Au", "Be", "Au", "Au", "Au", "Au", "Au", "Be", "Be", "Au", "Au", "Be", "Be", "Au", "Au", "Au", "Be", "Be", "Be", "Au", "Au", "Au", "Au", "Be", "Be", "Be", "Be", "Be", "Be", "Au", "Au", "Au", "Au", "Au", "Au", "Be", "Be", "Be", "Au", "Au", "Au", "Be", "Be", "Be", "Au", "Au", "Au", "Be", "Be", "Be", "Be", "Be", "Be", "Au", "Au", "Au"], "cartesian_positions_angstrom": [[-8.214, -9.428, -14.356], [-5.043, -5.911, -14.341], [-1.814, -2.361, -14.272], [-7.301, -4.677, -14.319], [-4.043, -1.265, -14.234], [-3.908, -8.201, -14.151], [-2.17, -6.615, -13.753], [-5.53, -9.997, -13.71], [-6.606, -7.665, -13.53], [-5.699, -3.087, -13.497], [-3.398, -4.01, -13.363], [-0.273, -0.786, -13.222], [-3.751, -6.316, -12.231], [-5.656, -5.124, -12.06], [-8.616, -9.151, -11.925], [-2.732, -0.638, -11.757], [-0.928, -2.701, -11.782], [-4.993, -2.284, -11.346], [-8.085, -6.416, -11.393], [-5.045, -8.044, -11.184], [-4.139, -10.107, -10.637], [-1.559, -3.115, -10.44], [-6.738, -9.335, -10.347], [-2.153, -4.537, -10.253], [-5.243, -0.171, -9.925], [-4.765, -4.559, -9.864], [-3.131, -7.479, -9.603], [-3.301, -2.256, -9.476], [-0.216, -0.21, -9.406], [-6.492, -6.772, -9.439], [-3.346, -4.557, -9.295], [-6.412, -2.681, -9.26], [-7.318, -9.98, -9.139], [-6.04, -4.728, -9.067], [-3.224, -7.239, -7.67], [-3.194, -1.959, -7.556], [-3.213, -5.258, -7.426], [-0.084, -0.108, -7.417], [-6.455, -2.109, -7.421], [-6.479, -7.147, -7.503], [-6.585, -10.424, -7.388], [-6.402, -5.167, -7.179], [-4.926, -9.82, -6.584], [-4.844, -7.838, -6.631], [-1.63, -4.603, -6.506], [-8.104, -7.86, -6.615], [-8.231, -9.83, -6.497], [-4.777, -2.619, -6.52], [-1.649, -2.625, -6.513], [-4.731, -4.589, -6.422], [-1.628, -5.252, -4.618], [-8.099, -7.226, -4.734], [-4.849, -5.271, -4.58], [-4.853, -7.244, -4.741], [-8.103, -10.446, -4.626], [-4.849, -1.972, -4.68], [-4.858, -10.425, -4.66], [-1.622, -1.96, -4.683], [-3.239, -7.831, -3.74], [-3.239, -9.811, -3.74], [-6.478, -7.831, -3.74], [-6.478, -9.811, -3.74], [-6.478, -2.605, -3.74], [-6.478, -4.585, -3.74], [-3.239, -2.605, -3.74], [-3.239, -4.585, -3.74], [-6.478, -5.218, -1.87], [-6.478, -7.198, -1.87], [-3.239, -5.218, -1.87], [-3.239, -7.198, -1.87], [-6.478, -10.444, -1.87], [-3.239, -1.973, -1.87], [-3.239, -10.444, -1.87], [-6.478, -1.973, -1.87], [-8.097, -7.831, -0.935], [-8.097, -9.811, -0.935], [-4.858, -7.831, -0.935], [-4.858, -9.811, -0.935], [-4.858, -2.605, -0.935], [-4.858, -4.585, -0.935], [-1.619, -2.605, -0.935], [-1.619, -4.585, -0.935], [-4.858, -5.218, 0.935], [-4.858, -7.198, 0.935], [-1.619, -5.218, 0.935], [-8.097, -7.198, 0.935], [-4.858, -10.444, 0.935], [-1.619, -1.973, 0.935], [-8.097, -10.444, 0.935], [-4.858, -1.973, 0.935], [-6.478, -7.831, 1.87], [-6.478, -9.811, 1.87], [-3.239, -7.831, 1.87], [-3.239, -9.811, 1.87], [-3.239, -2.605, 1.87], [-3.239, -4.585, 1.87], [-6.478, -2.605, 1.87], [-6.478, -4.585, 1.87], [-3.239, -5.218, 3.74], [-3.239, -7.198, 3.74], [-6.478, -5.218, 3.74], [-6.478, -7.198, 3.74], [-3.239, -10.444, 3.74], [-6.478, -1.973, 3.74], [-6.478, -10.444, 3.74], [-3.239, -1.973, 3.74], [-4.858, -7.846, 4.632], [-4.859, -9.823, 4.692], [-8.096, -7.833, 4.658], [-8.097, -9.814, 4.696], [-1.62, -2.615, 4.642], [-1.619, -4.595, 4.688], [-4.857, -2.609, 4.634], [-4.859, -4.586, 4.678], [-4.865, -5.234, 6.523], [-1.622, -0.02, 6.54], [-8.097, -5.243, 6.538], [-4.86, 0.003, 6.551], [-4.854, -7.21, 6.509], [-4.854, -1.977, 6.512], [-1.626, -1.997, 6.531], [-8.082, -7.229, 6.565], [-6.464, -2.654, 7.375], [-3.257, -7.859, 7.41], [-3.254, -2.64, 7.405], [-6.438, -7.863, 7.428], [-3.244, -4.616, 7.483], [-6.479, -4.63, 7.502], [-3.251, -9.833, 7.513], [-6.469, -9.841, 7.525], [-6.445, -1.973, 9.239], [-3.29, -5.26, 9.327], [-3.274, -1.993, 9.302], [-3.302, -7.248, 9.316], [-6.453, -5.264, 9.363], [-6.49, -0.012, 9.365], [-3.24, -0.022, 9.375], [-6.343, -7.259, 9.352], [-8.062, -7.865, 9.947], [-1.596, -2.593, 10.003], [-1.635, -4.627, 10.241], [-4.876, -2.581, 10.216], [-8.102, -9.853, 10.291], [-4.866, -4.593, 10.291], [-4.811, -7.994, 10.343], [-4.871, -9.998, 10.475], [-1.847, -4.282, 11.758], [-8.22, -7.543, 11.87], [-1.533, -2.709, 11.997], [-5.227, -2.425, 12.152], [-8.213, -9.588, 12.224], [-2.999, -6.767, 12.25], [-4.948, -4.611, 12.256], [-4.408, -7.458, 12.297], [-1.677, -0.183, 12.351], [-2.973, -5.183, 12.479], [-6.655, -2.682, 12.7], [-6.663, -7.227, 13.045], [-4.474, -8.334, 13.553], [-4.4, -1.528, 13.702], [-6.79, -4.924, 13.906], [-2.73, -5.115, 14.024], [-6.447, -9.554, 14.221], [-3.153, -10.114, 14.235], [-4.411, -3.982, 15.047], [-8.369, -7.102, 15.053], [-6.73, -2.342, 15.163], [-1.822, -0.679, 15.396], [-2.368, -3.072, 15.655], [-4.176, -8.186, 16.167], [-3.97, -1.163, 16.271], [-8.216, -9.314, 16.323], [-4.938, -5.933, 16.513], [-7.203, -4.784, 16.61], [-6.656, -7.607, 17.296], [-0.162, -0.454, 17.271], [-2.496, -6.557, 17.315], [-5.731, -9.898, 17.321], [-5.55, -2.969, 17.353], [-3.318, -4.199, 17.542], [-5.628, -5.241, 18.855], [-2.403, -1.69, 18.675], [-8.921, -8.628, 18.696], [-4.672, -7.604, 18.696], [-1.374, -4.078, 18.869], [-4.635, -0.631, 18.664], [-7.245, -6.953, 19.656], [-4.011, -3.396, 19.702], [-0.797, 0.041, 19.578], [-3.028, -5.963, 19.732], [-6.258, -2.363, 19.58], [-6.312, -9.363, 19.634], [-7.283, -4.785, 21.122], [-4.04, -1.299, 21.068], [-4.049, -8.335, 21.086], [-5.037, -5.95, 21.15], [-1.814, -2.426, 21.022], [-8.294, -9.415, 21.082], [-6.681, -7.611, 21.967], [-3.436, -4.113, 21.978], [-6.69, -0.649, 21.929], [-5.677, -3.084, 21.908], [-5.692, -10.073, 21.931], [-2.45, -6.597, 22.003], [-5.664, -5.225, 23.435], [-2.424, -1.752, 23.424], [-8.894, -8.719, 23.427], [-4.665, -7.564, 23.392], [-1.442, -4.097, 23.468], [-4.654, -0.609, 23.399], [-7.247, -6.92, 24.31], [-3.943, -3.464, 24.39], [-0.76, 0.036, 24.25], [-3.032, -5.888, 24.281], [-6.196, -2.42, 24.187], [-6.277, -9.382, 24.242]]}, "structure_relaxed_in_r2scan": {"lattice_angstrom": [[-6.478, 0.0, 0.0], [-3.239, -10.451, 0.0], [-3.309, -3.693, 39.984]], "species": ["Be", "Be", "Be", "Au", "Au", "Au", "Be", "Be", "Au", "Be", "Au", "Au", "Be", "Au", "Au", "Au", "Be", "Au", "Au", "Au", "Be", "O", "Be", "Be", "Be", "Be", "Zn", "Zn", "O", "Zn", "O", "Zn", "O", "O", "O", "O", "Zn", "Zn", "O", "O", "Zn", "Zn", "O", "Zn", "O", "Zn", "O", "Zn", "Zn", "O", "Zn", "O", "Zn", "O", "Zn", "O", "Zn", "O", "Zn", "O", "Zn", "O", "Zn", "O", "Zn", "O", "Zn", "O", "Zn", "O", "Zn", "O", "Zn", "O", "Zn", "O", "Zn", "O", "Zn", "O", "Zn", "O", "Zn", "O", "Zn", "O", "Zn", "O", "Zn", "O", "Zn", "O", "Zn", "O", "Zn", "O", "Zn", "O", "Zn", "O", "Zn", "O", "Zn", "O", "Zn", "O", "Zn", "O", "Zn", "O", "Zn", "O", "Zn", "O", "Zn", "Zn", "Zn", "Zn", "O", "O", "O", "O", "Zn", "Zn", "Zn", "Zn", "O", "O", "O", "O", "O", "Zn", "O", "O", "Zn", "Zn", "Zn", "O", "Zn", "Zn", "O", "Zn", "O", "O", "Zn", "O", "Be", "O", "O", "O", "Zn", "Be", "Zn", "O", "Zn", "O", "Be", "Zn", "Be", "Zn", "Au", "Be", "Au", "Au", "Au", "Au", "Au", "Be", "Be", "Au", "Au", "Be", "Be", "Au", "Au", "Au", "Be", "Be", "Be", "Au", "Au", "Au", "Au", "Be", "Be", "Be", "Be", "Be", "Be", "Au", "Au", "Au", "Au", "Au", "Au", "Be", "Be", "Be", "Au", "Au", "Au", "Be", "Be", "Be", "Au", "Au", "Au", "Be", "Be", "Be", "Be", "Be", "Be", "Au", "Au", "Au"], "cartesian_positions_angstrom": [[-8.147, -9.423, -14.426], [-5.046, -5.996, -14.41], [-1.825, -2.397, -14.295], [-7.299, -4.636, -14.349], [-4.053, -1.249, -14.222], [-3.865, -8.201, -14.078], [-2.144, -6.549, -13.751], [-5.587, -9.948, -13.752], [-6.586, -7.658, -13.508], [-5.762, -3.056, -13.504], [-3.44, -3.996, -13.424], [-0.326, -0.781, -13.203], [-3.752, -6.315, -12.298], [-5.663, -5.147, -12.108], [-8.529, -9.24, -11.976], [-2.75, -0.609, -11.756], [-0.957, -2.604, -11.739], [-4.976, -2.296, -11.371], [-8.116, -6.477, -11.393], [-5.054, -7.971, -11.096], [-4.088, -10.02, -10.637], [-1.546, -3.146, -10.426], [-6.73, -9.284, -10.324], [-2.142, -4.578, -10.267], [-5.22, -0.153, -9.955], [-4.779, -4.596, -9.9], [-3.102, -7.49, -9.582], [-3.269, -2.278, -9.518], [-0.201, -0.208, -9.417], [-6.578, -6.741, -9.414], [-3.357, -4.566, -9.314], [-6.388, -2.681, -9.28], [-7.353, -9.904, -9.12], [-6.028, -4.732, -9.052], [-3.224, -7.237, -7.634], [-3.193, -1.955, -7.578], [-3.216, -5.25, -7.456], [-0.072, -0.091, -7.46], [-6.448, -2.105, -7.424], [-6.494, -7.128, -7.465], [-6.579, -10.413, -7.428], [-6.396, -5.148, -7.178], [-4.924, -9.824, -6.587], [-4.852, -7.84, -6.647], [-1.636, -4.586, -6.506], [-8.105, -7.865, -6.606], [-8.231, -9.834, -6.486], [-4.769, -2.607, -6.534], [-1.647, -2.608, -6.536], [-4.716, -4.573, -6.411], [-1.631, -5.247, -4.641], [-8.101, -7.22, -4.709], [-4.846, -5.274, -4.596], [-4.853, -7.246, -4.727], [-8.103, -10.45, -4.638], [-4.848, -1.974, -4.671], [-4.858, -10.422, -4.682], [-1.622, -1.959, -4.679], [-3.239, -7.831, -3.74], [-3.239, -9.811, -3.74], [-6.478, -7.831, -3.74], [-6.478, -9.811, -3.74], [-6.478, -2.605, -3.74], [-6.478, -4.585, -3.74], [-3.239, -2.605, -3.74], [-3.239, -4.585, -3.74], [-6.478, -5.218, -1.87], [-6.478, -7.198, -1.87], [-3.239, -5.218, -1.87], [-3.239, -7.198, -1.87], [-6.478, -10.444, -1.87], [-3.239, -1.973, -1.87], [-3.239, -10.444, -1.87], [-6.478, -1.973, -1.87], [-8.097, -7.831, -0.935], [-8.097, -9.811, -0.935], [-4.858, -7.831, -0.935], [-4.858, -9.811, -0.935], [-4.858, -2.605, -0.935], [-4.858, -4.585, -0.935], [-1.619, -2.605, -0.935], [-1.619, -4.585, -0.935], [-4.858, -5.218, 0.935], [-4.858, -7.198, 0.935], [-1.619, -5.218, 0.935], [-8.097, -7.198, 0.935], [-4.858, -10.444, 0.935], [-1.619, -1.973, 0.935], [-8.097, -10.444, 0.935], [-4.858, -1.973, 0.935], [-6.478, -7.831, 1.87], [-6.478, -9.811, 1.87], [-3.239, -7.831, 1.87], [-3.239, -9.811, 1.87], [-3.239, -2.605, 1.87], [-3.239, -4.585, 1.87], [-6.478, -2.605, 1.87], [-6.478, -4.585, 1.87], [-3.239, -5.218, 3.74], [-3.239, -7.198, 3.74], [-6.478, -5.218, 3.74], [-6.478, -7.198, 3.74], [-3.239, -10.444, 3.74], [-6.478, -1.973, 3.74], [-6.478, -10.444, 3.74], [-3.239, -1.973, 3.74], [-4.859, -7.851, 4.641], [-4.858, -9.829, 4.69], [-8.095, -7.834, 4.674], [-8.096, -9.816, 4.694], [-1.621, -2.617, 4.657], [-1.619, -4.599, 4.684], [-4.856, -2.608, 4.649], [-4.859, -4.586, 4.666], [-4.864, -5.236, 6.521], [-1.614, -0.022, 6.557], [-8.093, -5.242, 6.552], [-4.85, 0.004, 6.568], [-4.848, -7.212, 6.503], [-4.847, -1.976, 6.513], [-1.622, -2.0, 6.534], [-8.073, -7.228, 6.567], [-6.457, -2.652, 7.4], [-3.253, -7.86, 7.428], [-3.251, -2.638, 7.436], [-6.426, -7.862, 7.454], [-3.25, -4.614, 7.465], [-6.469, -4.629, 7.49], [-3.243, -9.833, 7.514], [-6.46, -9.841, 7.53], [-6.428, -1.962, 9.241], [-3.309, -5.268, 9.324], [-3.255, -1.99, 9.315], [-3.282, -7.253, 9.312], [-6.43, -5.266, 9.376], [-6.466, -0.001, 9.395], [-3.217, -0.014, 9.41], [-6.324, -7.26, 9.355], [-8.044, -7.877, 9.982], [-1.572, -2.569, 10.047], [-1.639, -4.645, 10.167], [-4.861, -2.573, 10.254], [-8.08, -9.863, 10.314], [-4.859, -4.59, 10.313], [-4.788, -7.948, 10.394], [-4.845, -9.954, 10.471], [-1.859, -4.335, 11.678], [-8.148, -7.586, 11.89], [-1.485, -2.842, 11.993], [-5.222, -2.423, 12.165], [-8.146, -9.616, 12.294], [-2.915, -6.805, 12.32], [-4.912, -4.606, 12.322], [-4.321, -7.502, 12.318], [-1.642, 0.071, 12.41], [-2.929, -5.215, 12.434], [-6.647, -2.676, 12.728], [-6.612, -7.25, 13.096], [-4.381, -8.207, 13.701], [-4.394, -1.516, 13.728], [-6.779, -4.961, 13.977], [-2.729, -5.073, 13.986], [-6.391, -9.491, 14.327], [-3.116, -10.164, 14.314], [-4.401, -3.94, 15.001], [-8.454, -7.068, 14.988], [-6.746, -2.4, 15.211], [-1.819, -0.756, 15.434], [-2.395, -3.099, 15.578], [-4.19, -8.127, 16.181], [-3.982, -1.119, 16.246], [-8.224, -9.274, 16.35], [-4.921, -5.88, 16.644], [-7.258, -4.807, 16.683], [-6.712, -7.567, 17.26], [-0.185, -0.417, 17.231], [-2.547, -6.514, 17.305], [-5.75, -9.852, 17.245], [-5.496, -2.887, 17.358], [-3.381, -4.148, 17.538], [-5.662, -5.227, 18.922], [-2.444, -1.646, 18.664], [-8.932, -8.636, 18.688], [-4.708, -7.545, 18.655], [-1.452, -4.04, 18.917], [-4.671, -0.582, 18.648], [-7.254, -6.938, 19.629], [-4.028, -3.335, 19.677], [-0.787, 0.075, 19.527], [-3.033, -5.975, 19.703], [-6.283, -2.338, 19.529], [-6.293, -9.349, 19.582], [-7.321, -4.804, 21.152], [-4.074, -1.28, 21.051], [-4.074, -8.333, 21.067], [-5.036, -6.005, 21.177], [-1.835, -2.489, 21.002], [-8.297, -9.459, 21.04], [-6.734, -7.626, 21.927], [-3.496, -4.11, 21.932], [-6.758, -0.649, 21.861], [-5.724, -3.092, 21.816], [-5.735, -10.062, 21.885], [-2.502, -6.608, 21.97], [-5.703, -5.186, 23.43], [-2.474, -1.751, 23.396], [-8.924, -8.711, 23.377], [-4.731, -7.509, 23.354], [-1.51, -4.051, 23.468], [-4.711, -0.546, 23.338], [-7.201, -6.973, 24.266], [-3.889, -3.52, 24.413], [-0.746, -0.02, 24.216], [-3.051, -5.912, 24.23], [-6.14, -2.392, 24.08], [-6.286, -9.431, 24.18]]}}], "notes_on_the_results": {"notes": ["at electron barriers under 0.37 eV the Fermi level is inside r²SCAN's own conduction band, whose electrons may hold the barrier up", "in its cell the two crystals have mixed, so the interface isn't abrupt: the barrier there is that of the mixed layer found, and not of the contact's own crystal and face, and the interface energy includes the heat of that reaction, as far as this thin cell and short search let it go", "the search could add or remove atoms at the chemical potentials given, as if from a reservoir, and the interface energy includes what that gained; had the two crystals been their only source, with pure elements left over, the same cells would give −0.25 J/m², or less if those elements reacted in turn"]}, "run_times": ["structure search with the learned potential PET-MAD (216 atoms): 1,562 s on 16 vCPUs (AMD EPYC).", "r²SCAN relaxation in our DFT code (216 atoms): 255 s on 16 vCPUs (AMD EPYC).", "r²SCAN single point in our DFT code (216 atoms): 262 s on 60 vCPUs (AMD EPYC)."]}